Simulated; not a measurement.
{"formula": "CsLuFeS3", "space_group": "Cmcm", "property": "magnetic ground state among collinear orders", "method": {"name": "r²SCAN+rVV10", "program": "dft", "known_error": "On insulators without a U in our tests, it told rightly whether a magnet has a net moment or is an antiferromagnet in 124 of 135, missed measured ordered moments by 0.4 μB on average, and gave an order to 9 of 22 that really have none. Its competing phases and elements may have used any of our builds. Put on one zero, their energies agreed within 0.13 meV per atom in nine of ten, but about one magnetic run in fifty ended in another state."}, "notes": ["The moments are spins alone, and a site's is that within a sphere whose radius is about 0.4 of its atom's shortest bond.", "A label such as S2 counts that element's sites, in the structure's order.", "r²SCAN's large moments can open a gap in a chalcogenide or pnictide of Fe, Co or Ni that is really a metal, as FeSe is, though a real gap may also be over twice as wide.", "r²SCAN puts the magnetic metals Cr, Fe and Co too low in energy beside many of their compounds, so this crystal's energy above the hull may be too high."], "caution": "Some of these results are doubtful; see the notes after them.", "structure": {"cell": {"a": 3.919, "b": 15.396, "c": 10.202}, "sites": [["Cs", "4c", 0, 0.2589, 0.25], ["Lu", "4a", 0, 0, 0], ["Fe", "4c", 0, 0.531, 0.25], ["S", "4c", 0, 0.9462, 0.25], ["S", "8f", 0, 0.3878, 0.5605]], "relaxed_in": "r²SCAN+rVV10", "starting_structure": "a calculated one from the Open Quantum Materials Database"}, "values": {"magnetic_order": "antiferromagnetic", "kind_of_order_is_decided_in_this_method": true, "net_moment_μB_per_formula_unit": 0.0, "site_moments_μB": {"Fe": [3.18, -3.18], "S2": [0.07, -0.07]}, "list_of_orders": [{"order": "the ground state's order (spins opposed in all of the Fe–Fe pairs at 3.93 Å, all at 5.20 Å and half at 7.94 Å)", "energy_meV_per_magnetic_atom": -32}, {"order": "spins opposed in all of the Fe–Fe pairs at 3.93 Å, half at 5.20 Å and half at 7.94 Å", "energy_meV_per_magnetic_atom": -28}, {"order": "spins opposed in all of the Fe–Fe pairs at 3.93 Å, none at 5.20 Å and half at 7.94 Å", "energy_meV_per_magnetic_atom": -23}, {"order": "spins opposed in none of the Fe–Fe pairs at 3.93 Å, none at 5.20 Å and all at 7.94 Å", "energy_meV_per_magnetic_atom": -0.7}, {"order": "parallel spins", "energy_meV_per_magnetic_atom": 0}]}, "ground_state": {"method": "r²SCAN+rVV10", "program": "dft", "energy_above_hull_meV_per_atom": 25}, "notes_on_the_results": {"notes": ["By their coarse meshes of k-points, the list's energies can be several meV off.", "Spins are opposed in all of the Fe–Fe pairs at 3.92 Å and in all at 5.19 Å. The spins form alternating (112) layers, 3.0 Å apart.", "This is the lowest state found from ten collinear starts. The list's distances and energies, per Fe, are from rougher runs with fewer k-points, on the structure relaxed from parallel spins. With the two compared states relaxed and with the full k-points, this state lies 34 meV per Fe below parallel spins. The list leaves out further states, from +18.4 up."]}}